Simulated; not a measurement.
{"formula": "Pb2US4", "space_group": "Pbam", "property": "effective masses", "method": {"name": "r²SCAN+rVV10 without spin–orbit coupling or phonons, as the bare bands' conductivity masses, averaged over each edge's carriers at 300 K", "program": "The DFT code and BoltzTraP2 26.3.1", "known_error": "We have no test on magnets or on bands as narrow as its holes', whose masses depend strongly on the functional, and whose real carriers often hop as small polarons."}, "notes": ["A carrier's mass is the harmonic mean over directions.", "The distance to the next band is the least at one k-point, among the states within 0.1 eV of the edge.", "A density-of-states mass is that of one band with both spins which would hold as many carriers.", "The moments are held in their order, which a real crystal may have lost at 300 K. Another order, even of nearly the same energy, can halve or double a heavy mass.", "In reality an actinide's 5f bands are much changed by spin–orbit coupling and by correlation, which are left out, so the figures for any edge that is made of them are only a rough guide.", "Coordinates of k are in the reciprocal axes of the conventional cell.", "The remaining notes are on the crystal's structure and ground state.", "A partly filled 5f shell has several states in r²SCAN, and a calculation can end in one that is up to 0.1 eV per atom above the lowest, with another gap and another ranking of the magnetic orders.", "The ground state's moments on uranium are the spins alone, without the orbital moments that spin–orbit coupling brings. The real moments on uranium, and their order, may be quite different, or they may vanish.", "r²SCAN puts the filled 5f levels of uranium too high and the empty ones too low, so the real gap may be much wider than r²SCAN's.", "The ground state's two gaps alone don't show whether spin–orbit coupling has inverted the bands.", "With spin–orbit coupling a gap in r²SCAN+rVV10 is usually too narrow, unless the bands are inverted, so it needn't be nearer the real one than the gap without.", "r²SCAN+rVV10 can choose the wrong magnetic order, or give one to a crystal that really has none."], "caution": "Some of these results are doubtful; see the notes after them.", "structure": {"cell": {"a": 7.285, "b": 12.284, "c": 4.144}, "sites": [["Pb", "4g", 0.1038, 0.3268, 0], ["U", "2b", 0, 0, 0.5], ["S", "4g", 0.2378, 0.0418, 0], ["S", "4h", 0.129, 0.7963, 0.5]], "relaxed_in": "r²SCAN+rVV10", "starting_structure": "a calculated one from the Alexandria database"}, "values": {"electron_mass_mₑ": 2.7, "electron_masses_by_direction_mₑ": {"along c": 2.2, "along b": 2.2, "along a": 5.3}, "electron_density_of_states_mass_mₑ": 2.6, "effective_density_of_conduction_states_at_300_K_per_cm3": 1.1e+20, "conduction_bottom_at": "zone-boundary point k = (0, 0, 0.5)", "distance_to_the_next_conduction_band_of_its_spin_eV": 0.0, "distance_to_the_conduction_bottom_of_the_other_spin_eV": 0.32, "hole_mass_mₑ": 7.1, "hole_masses_by_direction_mₑ": {"along c": 3.2, "along a": 14, "along b": 23}, "hole_density_of_states_mass_mₑ": 6.6, "effective_density_of_valence_states_at_300_K_per_cm3": 4.2e+20, "valence_top_at": "near k = (0.36, 0, 0)", "distance_to_the_next_valence_band_of_its_spin_eV": 0.0, "distance_to_the_valence_top_of_the_other_spin_eV": 0.83}, "ground_state": {"method": "r²SCAN+rVV10", "program": "dft", "energy_above_hull_meV_per_atom": 33, "magnetic_order": "ferromagnetic", "kind_of_order_is_decided_in_this_method": false}, "notes_on_the_results": {"notes": ["Spin–orbit coupling, which is left out, takes much of r²SCAN+rVV10's gap, so the real masses may be far from these, and even several times lighter.", "HSE06 puts the conduction bottom at Γ, so the electrons' masses may differ from these.", "HSE06 puts the valence top at Γ, so the holes' masses may differ from these.", "The gap of these bands, 0.71 eV, is well under HSE06's, 1.93, so their edges may be other states than the real ones, or have other shapes.", "The remaining notes are on the crystal's structure and ground state.", "The magnetic order is undecided, since the lowest states are too close to rank with confidence.", "The gap depends on the order: in r²SCAN+rVV10 and on the same k-points, another state, with opposed spins and no net moment, has a gap that is 0.06 eV wider."]}, "run_times": {"this_property": ["r²SCAN+rVV10 single point with band energies, 6 runs (14 atoms, 112 k-points, spin-polarised): from 24 s (bands at 36 k-points) to 61 s (bands at 320 k-points) on 16 vCPUs (Intel Xeon), summing to 3.9 min.", "BoltzTraP2, band interpolation and Boltzmann transport (14 atoms, 11 bands, 527 irreducible k-points): 15 s on 4 vCPUs (AMD EPYC).", "Together these used 63 vCPU-minutes."]}}